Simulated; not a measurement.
{"title": "As in place of Si, by its depth in Si(001)-2×1, with its top layer of As", "sort": "surface segregation", "process": "epitaxy on Si from the vapour, or its doping, pretreatment or contamination", "equation": "As (deep) + Si (shallow) → As (shallow) + Si (deep)", "surface": "Si(001)-2×1, with its top layer of As: rows of dimers, eight to a cell. It is clean.", "series": [{"series": "surface segregation, as the top layers change (dopant: As; crystal: Si; face: (001)-2×1; cover: none)", "what_changes": "the top layers", "here": "with its top layer of As, where the dopant replaces only Si, whose outermost layer is the buried second one"}, {"series": "surface segregation, as the dopant changes (crystal: Si; face: (001)-2×1; cover: none; top layers: with its top layer of As; where the dopant replaces only Si, whose outermost layer is the buried second one)", "what_changes": "the dopant", "here": "As"}], "method": {"slab": "The slab has 14 atomic layers, and was built at the bulk's r²SCAN+rVV10 lattice constants. Its lowest two layers are held, as is the underside's ending of H. The top's reconstruction and cover were chosen, and weren't tested against others. The dopant was relaxed from the lattice's sites. No other form, such as an interstitial, was searched for. For this record DFT relaxed all but the 64 held atoms of the slab's 256 (Si₂₀₇As₁₇H₃₂), in a periodic cell of 15.37 by 15.37 Å at 90° (2.36 nm²) that is 32.5 Å high.", "dft": "Plane-wave PAW DFT in our DFT code, with a cutoff of 510 eV (around which the plane waves fade out), the single k-point (0.25, 0.25), Gaussian smearing of 0.02 eV and a dipole correction. Structures were converged on r²SCAN+rVV10's own forces, to 0.03 eV/Å unless a doubt says otherwise, by our optimiser, in which a learned potential only chooses the next point. Each energy is then a single point with a search for lower electronic states, magnetic ones included. The values in HSE06-D3(BJ), rev-vdW-DF2 and RPBE are such single points on r²SCAN+rVV10's structures, and not those methods' own minima or saddles. RPBE has no dispersion term, so can put a state that dispersion binds, as it does a large adsorbed molecule, far too high.", "search": "Each slab was relaxed by DFT from the built lattice, with no search for rebuilt forms, so a lower form may exist."}, "known_errors": ["This sort of step missed our check against measurements. Against 6 measured segregation enthalpies on Si(001) and Ge(001), r²SCAN+rVV10 was off by 0.29 eV on average (53% of their mean size), and too low in 4. On the same structures the error was 0.30 eV (53%) in HSE06-D3(BJ), 0.26 eV (47%) in rev-vdW-DF2, 0.28 eV (51%) in RPBE. Of 9 differences over 0.3 eV between those cases, r²SCAN+rVV10 had the right sign in 8, and was off by 0.39 eV (72%) on average. The references are all one laboratory's, from growth that may not have reached equilibrium, and no compound was checked.", "On our structures, mostly of non-metals, VASP's single points repeated 133 of r²SCAN+rVV10's barriers to 0.008 eV on average (1% of their mean size), and 159 reaction energies to 0.012 eV (1%). A finer k-mesh moved such values by under 0.01 eV on average (under 1%), and by 0.17 eV at most.", "Segregation energies can depend more on the k-mesh than that average, where the dopant gives a carrier. A dopant can also give its carrier to the surface's own states, and its energy then needn't have levelled off by the deep reference's layer.", "Energies are electronic ones, extrapolated to no smearing, with no zero-point, thermal or entropy terms and no spin–orbit coupling. They hold for this slab and coverage, and the slab's size wasn't varied for this case."], "values": [{"quantity": "segregation energy to the second atomic layer", "definition": "The neutral slab's energy with the As atom there, less that with it in the ninth atomic layer, so it's negative where the shallower site is favoured. There is one As atom to 236 Å² of the face, so neither state is the dilute bulk's.", "eV": {"r²SCAN+rVV10": 0.12, "HSE06-D3(BJ)": 0.11, "rev-vdW-DF2": 0.05, "RPBE": 0.05}, "agreement": "The slab's 3 methods with dispersion agree on the sign, and span 0.07 eV, or 58% of r²SCAN+rVV10's value. RPBE, without dispersion, has the same sign as r²SCAN+rVV10."}, {"quantity": "segregation energy to the third atomic layer (between the dimer rows)", "definition": "As for the value before, at this site.", "eV": {"r²SCAN+rVV10": 0.14, "HSE06-D3(BJ)": 0.15, "rev-vdW-DF2": 0.1, "RPBE": 0.1}, "agreement": "The slab's 3 methods with dispersion agree on the sign, and span 0.05 eV, or 36% of r²SCAN+rVV10's value. RPBE, without dispersion, has the same sign as r²SCAN+rVV10."}, {"quantity": "segregation energy to the third atomic layer (under a dimer row)", "definition": "As for the value before, at this site.", "eV": {"r²SCAN+rVV10": -0.03, "HSE06-D3(BJ)": -0.07, "rev-vdW-DF2": 0.0, "RPBE": 0.04}, "agreement": "The slab's 3 methods with dispersion span 0.07 eV."}, {"quantity": "segregation energy to the fourth atomic layer (between the dimer rows)", "definition": "As for the value before, at this site.", "eV": {"r²SCAN+rVV10": 0.08, "HSE06-D3(BJ)": 0.09, "rev-vdW-DF2": 0.06, "RPBE": 0.07}, "agreement": "The slab's 3 methods with dispersion agree on the sign, and span 0.03 eV. RPBE, without dispersion, has the same sign as r²SCAN+rVV10."}, {"quantity": "segregation energy to the fourth atomic layer (under a dimer row)", "definition": "As for the value before, at this site.", "eV": {"r²SCAN+rVV10": 0.0, "HSE06-D3(BJ)": -0.04, "rev-vdW-DF2": 0.03, "RPBE": 0.07}, "agreement": "The slab's 3 methods with dispersion lie on both sides of zero, and span 0.07 eV."}, {"quantity": "segregation energy to the sixth atomic layer", "definition": "As for the value before, at this site.", "eV": {"r²SCAN+rVV10": 0.0, "HSE06-D3(BJ)": -0.01, "rev-vdW-DF2": 0.01, "RPBE": 0.01}, "agreement": "The slab's 3 methods with dispersion lie on both sides of zero, and span 0.02 eV."}], "notes": ["HSE06-D3(BJ)'s values are less sure, since the program warned of the state “As in the third atomic layer (between the dimer rows)”, the state “As in the third atomic layer (under a dimer row)”, the state “As in the fourth atomic layer (between the dimer rows)”, the state “As in the fourth atomic layer (under a dimer row)”, the state “As in the sixth atomic layer” and the state “As in the ninth atomic layer” (gap may close)."], "states": {"about": "All of these are r²SCAN+rVV10's, unless a key names another method. An atom's number is its place in the cell, and a bonded neighbour is any atom within about 1.3 times the sum of the covalent radii, which at a saddle can be a mere contact. Bader's charges are left out where their basins were doubtful, and on a slab with covalent bonds between like atoms, where their signs can mislead. Löwdin's are on another scale, and are too positive by the electrons that their orbitals miss, as their mean shows. Atoms' moments are Hirshfeld's. A slab's gap and edges are those of the whole thin slab at its k-points, surface states and underside included, so they aren't the material's own. Those points omit Γ, so they can overstate even the slab's gap, and serve only to compare states. The dipole is the whole cell's, and is positive where its positive end is on top.", "each": [{"state": "As in the second atomic layer", "formula": "Si₂₀₇As₁₇H₃₂", "forms_relaxed_by_dft": 4, "bonded_neighbours_Å": {"As23": "Si39 2.39, Si38 2.51, As7 2.61, As11 2.62"}, "loewdin_charges_e": {"As23": 0.05, "mean of all atoms": 0.04}, "moments_muB": {"cell": 1.0, "As11": 0.18, "As7": 0.17, "Si38": 0.12}, "gap_eV": {"r²SCAN+rVV10": 0.32, "HSE06-D3(BJ)": 0.53}, "band_edges_from_the_vacuum_eV": {"r²SCAN+rVV10": {"highest_filled": -4.66, "lowest_empty": -4.34}, "HSE06-D3(BJ)": {"highest_filled": -4.67, "lowest_empty": -4.14}}, "dipole_e_Å": -0.64, "positions_Å": "As7 8.46 3.68 24.79; As11 8.47 7.86 24.80; As23 7.77 5.77 23.39; Si38 5.69 5.76 21.99; Si39 9.57 5.77 21.81"}, {"state": "As in the third atomic layer (between the dimer rows)", "formula": "Si₂₀₇As₁₇H₃₂", "forms_relaxed_by_dft": 2, "bonded_neighbours_Å": {"As38": "Si54 2.47, Si58 2.47, Si22 2.49, Si23 2.50"}, "loewdin_charges_e": {"As38": 0.0, "mean of all atoms": 0.04}, "moments_muB": {"cell": 1.0}, "gap_eV": {"r²SCAN+rVV10": 0.11, "HSE06-D3(BJ)": 0.21}, "band_edges_from_the_vacuum_eV": {"r²SCAN+rVV10": {"highest_filled": -4.39, "lowest_empty": -4.28}, "HSE06-D3(BJ)": {"highest_filled": -4.29, "lowest_empty": -4.08}}, "dipole_e_Å": -0.57, "positions_Å": "Si22 3.58 5.77 23.30; Si23 7.95 5.76 23.30; As38 5.77 5.77 22.10; Si54 5.77 3.78 20.63; Si58 5.76 7.75 20.63"}, {"state": "As in the third atomic layer (under a dimer row)", "formula": "Si₂₀₇As₁₇H₃₂", "forms_relaxed_by_dft": 2, "bonded_neighbours_Å": {"As39": "Si23 2.38, Si24 2.38, Si55 2.38, Si59 2.38"}, "loewdin_charges_e": {"As39": 0.03, "mean of all atoms": 0.04}, "gap_eV": {"r²SCAN+rVV10": 0.02, "HSE06-D3(BJ)": 0.1}, "dipole_e_Å": -0.37, "positions_Å": "Si23 7.83 5.77 23.27; Si24 11.39 5.76 23.27; As39 9.61 5.77 21.69; Si55 9.61 3.79 20.37; Si59 9.61 7.75 20.37"}, {"state": "As in the fourth atomic layer (between the dimer rows)", "formula": "Si₂₀₇As₁₇H₃₂", "forms_relaxed_by_dft": 2, "bonded_neighbours_Å": {"As58": "Si74 2.47, Si75 2.47, Si42 2.47, Si38 2.47"}, "loewdin_charges_e": {"As58": -0.01, "mean of all atoms": 0.04}, "moments_muB": {"cell": 1.0}, "gap_eV": {"r²SCAN+rVV10": 0.08, "HSE06-D3(BJ)": 0.17}, "band_edges_from_the_vacuum_eV": {"HSE06-D3(BJ)": {"highest_filled": -4.23, "lowest_empty": -4.06}}, "dipole_e_Å": -0.52, "positions_Å": "Si38 5.77 5.71 22.16; Si42 5.76 9.67 22.16; As58 5.77 7.69 20.68; Si74 3.84 7.69 19.14; Si75 7.69 7.68 19.14"}, {"state": "As in the fourth atomic layer (under a dimer row)", "formula": "Si₂₀₇As₁₇H₃₂", "forms_relaxed_by_dft": 2, "bonded_neighbours_Å": {"As59": "Si43 2.38, Si39 2.38, Si76 2.41, Si75 2.41"}, "loewdin_charges_e": {"As59": 0.03, "mean of all atoms": 0.04}, "moments_muB": {"cell": 0.69}, "gap_eV": {"r²SCAN+rVV10": 0.03, "HSE06-D3(BJ)": 0.1}, "band_edges_from_the_vacuum_eV": {"HSE06-D3(BJ)": {"highest_filled": -4.1, "lowest_empty": -4.0}}, "dipole_e_Å": -0.43, "positions_Å": "Si39 9.61 5.72 21.76; Si43 9.61 9.65 21.76; As59 9.61 7.69 20.41; Si75 7.55 7.69 19.16; Si76 11.67 7.68 19.16"}, {"state": "As in the sixth atomic layer", "formula": "Si₂₀₇As₁₇H₃₂", "forms_relaxed_by_dft": 2, "bonded_neighbours_Å": {"As87": "Si102 2.41, Si71 2.43, Si75 2.43, Si103 2.45"}, "loewdin_charges_e": {"As87": 0.01, "mean of all atoms": 0.04}, "moments_muB": {"cell": 0.97}, "gap_eV": {"r²SCAN+rVV10": 0.06, "HSE06-D3(BJ)": 0.14}, "band_edges_from_the_vacuum_eV": {"HSE06-D3(BJ)": {"highest_filled": -4.25, "lowest_empty": -4.11}}, "dipole_e_Å": -0.6, "positions_Å": "Si71 7.62 3.79 19.24; Si75 7.62 7.75 19.25; As87 7.64 5.77 17.84; Si102 5.70 5.77 16.41; Si103 9.68 5.76 16.47"}, {"state": "As in the ninth atomic layer", "formula": "Si₂₀₇As₁₇H₃₂", "forms_relaxed_by_dft": 2, "bonded_neighbours_Å": {"As139": "Si122 2.42, Si151 2.43, Si155 2.43, Si123 2.44"}, "loewdin_charges_e": {"As139": 0.01, "mean of all atoms": 0.04}, "moments_muB": {"cell": 0.92}, "gap_eV": {"r²SCAN+rVV10": 0.05, "HSE06-D3(BJ)": 0.13}, "band_edges_from_the_vacuum_eV": {"HSE06-D3(BJ)": {"highest_filled": -4.3, "lowest_empty": -4.17}}, "dipole_e_Å": -0.73, "positions_Å": "Si122 5.71 7.69 15.14; Si123 9.68 7.68 15.20; As139 7.70 7.69 13.77; Si151 7.70 5.71 12.36; Si155 7.69 9.67 12.36"}]}, "run_times": ["a run of our DFT code that needed more memory, 9 runs (256 atoms): 468 to 2,428 s each on 16 vCPUs (AMD EPYC, Intel Xeon).", "r²SCAN+rVV10 relaxation in our DFT code, with the learned potential PET-MAD choosing the steps, 9 runs (256 atoms): 520 to 4,018 s each on 32 vCPUs (AMD EPYC, Intel Xeon).", "r²SCAN+rVV10 single point in our DFT code, with a search for lower electronic states, 16 runs (256 atoms): 287 to 4,778 s each on 16 vCPUs (AMD EPYC, Intel Xeon).", "r²SCAN+rVV10 relaxation in our DFT code, with the learned potential PET-MAD choosing the steps, 7 runs (256 atoms): 951 to 3,252 s each on 16 vCPUs (AMD EPYC, Intel Xeon).", "rev-vdW-DF2 single point in our DFT code, with a search for lower electronic states, 7 runs (256 atoms): 537 to 1,887 s each on 16 vCPUs (AMD EPYC, Intel Xeon).", "RPBE single point in our DFT code, with a search for lower electronic states, 7 runs (256 atoms): 250 to 1,255 s each on 16 vCPUs (AMD EPYC, Intel Xeon, Intel Xeon 6975P-C).", "HSE06-D3(BJ) single point in our DFT code, with a search for lower electronic states, 7 runs (256 atoms): 42 to 51 s each on one H100."]}